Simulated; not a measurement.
{"formula": "Th2Cu4GaSi3", "space_group": "P-4m2", "property": "plasma frequency and Fermi velocity", "method": {"name": "r²SCAN", "program": "The DFT code and BoltzTraP2 26.3.1", "known_error": "In our tests on 28 metals, its plasma frequencies missed the measured ones by 13% in the median and were mostly too high, most of all in the magnets Fe and FeSn, at 1.7 and 2.6 times the measured."}, "notes": ["BoltzTraP2 interpolated the bands from 1904 irreducible k-points. The sums over the Fermi surface are at 300 K, without spin–orbit coupling. The plasma frequency is Drude's, unscreened. All electrons are taken to have one mean free path λ, which isn't calculated. Correlations that make electrons heavier are left out."], "values": {"plasma_frequency_eV": 3.58, "rms_fermi_velocity_1e5_m_per_s": 5.96, "resistivity_times_mean_free_path_1e-16_ohm_m2": 24.8, "lowest_plasma_frequency_eV": 2.61, "highest_plasma_frequency_eV": 3.97, "resistivity_times_mean_free_path_along_best_axis_1e-16_ohm_m2": 21.2, "resistivity_times_mean_free_path_along_worst_axis_1e-16_ohm_m2": 37.7}, "structure": {"cell": {"a": 4.123, "c": 9.867}, "sites": [["Th", "2g", 0, 0.5, 0.244], ["Cu", "1a", 0, 0, 0], ["Cu", "1b", 0.5, 0.5, 0], ["Cu", "2g", 0, 0.5, 0.6328], ["Ga", "1c", 0.5, 0.5, 0.5], ["Si", "1d", 0, 0, 0.5], ["Si", "2g", 0, 0.5, 0.8721]], "relaxed_in": "r²SCAN", "starting_structure": "a calculated one from the Alexandria database"}, "ground_state": {"method": "r²SCAN", "program": "dft", "energy_above_hull_meV_per_atom": 0, "magnetic_order": "none"}, "notes_on_the_results": {"notes": ["The plasma frequency is 3.97 eV in the ab plane and 2.61 along c, with a root mean square of 3.58. On their own k-mesh, these sums have 0.23 states per eV and atom at the Fermi level.", "The resistivity times λ is 21.2 × 10⁻¹⁶ Ω m² in the ab plane and 37.7 along c, with a harmonic mean of 24.8."]}, "run_times": {"this_property": ["r²SCAN single point with band energies (10 atoms, 256 k-points, bands at 56 k-points): 32 s on 4 vCPUs (Intel Xeon).", "r²SCAN single point with band energies, 9 runs (10 atoms, 256 k-points): from 14 s (bands at 312 k-points) to 92 s (bands at 320 k-points) on 16 vCPUs (Intel Xeon), summing to 6.6 min.", "BoltzTraP2, band interpolation and Boltzmann transport, 5 runs (10 atoms, 6 bands): from 4 s (56 irreducible k-points) to 25 s (1,904 irreducible k-points) on 4 vCPUs (AMD EPYC), summing to 45 s.", "Together these used 1.9 vCPU-hours."]}}